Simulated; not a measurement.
{"formula": "Nb4O5", "space_group": "P4_2/nmc", "property": "relaxed structure and formation energy", "method": {"name": "r²SCAN", "program": "dft", "known_error": "On oxides and halides in our tests, it missed measured formation enthalpies by 0.07 eV per atom and volumes by 1% on average. Its competing phases and elements may have used one too. Put on one zero, their energies agreed within 0.13 meV per atom in nine of ten, but about one magnetic run in fifty ended in another state."}, "notes": ["A learned potential took the relaxation's first steps, and DFT finished it. No distortion of lower symmetry was looked for, except any that an order of spins or orbitals brings, so the crystal may be unstable against one.", "The hull is built from a list of measured and predicted phases of these elements, in the same method. Most of those were relaxed by a learned potential and then loosely by DFT, which in a few left the potential's cell as it was.", "In our tests the cohesive energies of 22 transition metals missed by 0.4 eV per atom on average, and a compound carries its elements' errors in proportion.", "A label such as O1 counts that element's sites, in the structure's order.", "The formation energy is relative to bcc Nb and O₂ molecules.", "Its gap is called direct or indirect in the zone of the magnetic cell, which is twice as large as the crystal's primitive cell and folds its bands.", "r²SCAN can choose the wrong magnetic order, or give one to a crystal that really has none."], "caution": "Some of these results are doubtful; see the notes after them.", "values": {"formation_energy_eV_per_atom": -2.409, "energy_above_hull_meV_per_atom": 14, "cohesive_energy_eV_per_atom": 6.85, "band_gap_eV": 0.3, "gap_is_direct": false, "least_direct_gap_eV": 0.38, "density_g_per_cm3": 7.02, "volume_Å3_per_atom": 11.86, "magnetic_order": "antiferromagnetic", "kind_of_order_is_decided_in_this_method": true, "net_moment_μB_per_formula_unit": 0.0, "dimensions_of_bonding": 3, "is_polar": false, "nearest_neighbours_Å": {"Nb–O": 2.09}, "neighbours": {"Nb": "5 O (2 at 2.09, 2 at 2.15 and 1 at 2.20 Å) and 5 Nb (1 at 2.72 and 4 at 3.08 Å)", "O1": "4 Nb at 2.20 Å", "O2": "4 Nb (2 at 2.09 and 2 at 2.15 Å)"}, "lowest_mixture_of_other_formulas": [{"formula": "Nb2O3", "space_group": "R-3", "share_of_atoms": 0.556, "formation_energy_eV_per_atom": -2.586, "structure_is_by_analogy": true}, {"formula": "NbO", "space_group": "Pm-3m", "share_of_atoms": 0.444, "formation_energy_eV_per_atom": -2.218, "structure_is_from": "the Materials Project"}], "energy_above_that_mixture_meV_per_atom": 14}, "measured": ["Measured at an unlisted temperature: a = 6.651 Å and c = 4.814 Å (Kristallografiya 37, 589, 1992; COD 1534619). The relaxed volume is 0.3% larger. In the measured cell, the relaxed fractional coordinates put every atom within 0.01 Å of its measured place.", "Measured: volume 11.83 Å³/atom (diffraction)."], "structure": {"origin_choice": 2, "cell": {"a": 6.657, "c": 4.818}, "sites": [["Nb", "8g", 0.25, 0.046, 0.0456], ["O", "2a", 0.75, 0.25, 0.75], ["O", "8f", 0.5365, 0.4635, 0.25]], "relaxed_in": "r²SCAN", "before_relaxation": {"source": "a measured one from the Crystallography Open Database", "space_group": "P4_2/nmc", "origin_choice": 2, "cell": {"a": 6.651, "c": 4.814}, "sites": [["Nb", "8g", 0.25, 0.0451, 0.0445], ["O", "2a", 0.75, 0.25, 0.75], ["O", "8f", 0.5367, 0.4633, 0.25]]}}, "notes_on_the_results": {"notes": ["Through its 5 O, Nb shares edges with 4 Nb, and corners with 7 Nb (Nb–O–Nb 93 to 146°).", "Another structure of this formula, one from our own calculations in space group Cmmm, lies 18 meV per atom above the crystal.", "The relaxed crystal is itself among the listed phases, one from the Materials Project, and the Materials Project or the COD lists a sample in its space group.", "In r²SCAN, a gap as narrow as this crystal's is often half the real one, or less."]}, "run_times": {"relaxation_and_ground_state": ["r²SCAN single point, 8 runs (18 atoms): from 5 s (175 k-points, light settings) to 21 s (175 k-points, spin-polarised, light settings) on 4 vCPUs, summing to 1.8 min.", "r²SCAN single point, 30 runs (spin-polarised, light settings): from 5 s to 40 s (both of those: 18 atoms, 175 k-points) on 16 vCPUs, summing to 8.7 min.", "r²SCAN relaxation, 4 runs: from 10 s (18 atoms, 180 k-points, 6 steps) to 44 s (36 atoms, 216 k-points, spin-polarised, 2 steps) on 16 vCPUs, summing to 2.0 min.", "r²SCAN single point with band energies, 2 runs (36 atoms, 216 k-points, spin-polarised): 22 s (bands at 8 k-points) and 48 s (bands at 62 k-points) on 16 vCPUs (AMD EPYC).", "Together these used 3.3 vCPU-hours."]}}